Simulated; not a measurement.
{"material": "Cr on diamond(001)", "family": "contacts to diamond", "design": {"semiconductor": "diamond", "face": "(001)", "contact": "Cr", "termination": null}, "name": "Cr on diamond(001)", "semiconductor": "diamond", "semiconductor_face": "(001)", "contact": "Cr", "contact_structure": "bcc", "contact_space_group": "Im-3m", "spin": "none, so any magnetic order is left out", "terminating_element": null, "segregated_element": null, "method": "Periodic cells of alternating semiconductor and contact, each with two interfaces and its own orientation of the contact, which takes the strain. The learned potential PET-MAD chose each cell's endings and arrangement. Our DFT code then relaxed all but the semiconductor's middle in r²SCAN (PAW, 480 eV). A barrier joins r²SCAN's Fermi level to the bulk's HSE06 band edges through the electrostatic potential in that middle, with spin–orbit coupling in the valence edge. It and the interface energy are means of the cell's two interfaces. The interface energy is against the bulk semiconductor and the strained contact, whose strain energy is the learned potential's, at the chemical potentials given, which are in the middle of any range that is left free, and against the pure element for any added atoms. That with no reservoir has each cell at the potentials that favour it least, of those that the two crystals allow. A relaxation has settled once its forces are under 0.12 eV/Å and the next step promises under 0.03 eV, or once they are under 0.35 eV/Å and two steps have gained under 0.03 eV.", "check_against_measurements": {"summary": "This method failed its comparison with measurements on such contacts. Against published hole barriers of 38 contacts on bare or terminated diamond, it was 0.62 eV off (root mean square), and 0.31 eV too high on average. The difference between two contacts or terminations was 0.66 eV off, which ties with the 0.67 eV of predicting none. Compounds and interface energies are unchecked. That comparison came before terminated faces were made to keep their order, and a rerun of most of those cases was no better. The calculated gap is 5.30 eV, against a measured 5.47 (as quoted by Baumann and Nemanich, Journal of Applied Physics 83, 2072, 1998). So these values are this method's, and aren't known to be a real contact's.", "properties": {}}, "notes": ["every interface is clean and at 0 K; the search lets the outer 3 to 4 Å of each crystal mix, which for a reactive metal can take up most or all of the contact, as that may be only 11 Å thick", "the search is short and can miss the lowest arrangement, and the barriers have no image lowering or band bending", "the k-mesh is shifted to leave out the zone's centre, so states at a band's very edge aren't sampled; a negative barrier means that the Fermi level lies in the band, and its size is rough", "VASP supplied the band edges' small steps from the k-mesh to the true extrema, and the spin–orbit shift"], "electron_barrier_eV": 3.99, "hole_barrier_eV": 1.31, "hse06_band_gap_eV": 5.3, "interface_energy_J_per_m2": 3.97, "interface_energy_with_no_reservoir_J_per_m2": 3.97, "values_are": "means over the cells", "cells_without_a_result": 0, "barrier_standard_error_eV": 0.49, "barrier_standard_error_is": "from these cells' scatter", "chemical_potentials_against_the_elements_eV": {"C": 0.0, "Cr": 0.0}, "cells": [{"contact_face": "(100)", "contact_strains_percent": [-0.5, -0.5], "area_angstrom2": 31.7, "formula": "C104Cr36", "electron_barrier_eV": 4.48, "hole_barrier_eV": 0.81, "interface_energy_J_per_m2": 3.73, "k_mesh": [6, 6, 1], "largest_force_eV_per_angstrom": 0.325, "relaxation_settled": true, "thickest_mixed_layer_angstrom": 0.0, "contact_atoms": 36, "contact_atoms_over_3.6_angstrom_from_the_semiconductors": 20, "structure_from_the_learned_potential": {"lattice_angstrom": [[2.518, 5.035, 0.0], [-5.035, 2.518, 0.0], [-0.006, 1.253, 31.901]], "species": ["Cr", "Cr", "Cr", "Cr", "Cr", "Cr", "Cr", "Cr", "Cr", "Cr", "Cr", "Cr", "C", "C", "C", "C", "C", "C", "C", "C", "C", "C", "C", "C", "C", "C", "C", "C", "C", "C", "C", "C", "C", "C", "C", "C", "C", "C", "C", "C", "C", "C", "C", "C", "C", "C", "C", "C", "C", "C", "C", "C", "C", "C", "C", "C", "C", "C", "C", "C", "C", "C", "C", "C", "C", "C", "C", "C", "C", "C", "C", "C", "C", "C", "C", "C", "C", "C", "C", "C", "C", "C", "C", "C", "C", "C", "C", "C", "C", "C", "C", "C", "C", "C", "C", "C", "C", "C", "C", "C", "C", "C", "C", "C", "C", "C", "C", "C", "C", "C", "C", "C", "C", "C", "C", "C", "Cr", "Cr", "Cr", "Cr", "Cr", "Cr", "Cr", "Cr", "Cr", "Cr", "Cr", "Cr", "Cr", "Cr", "Cr", "Cr", "Cr", "Cr", "Cr", "Cr", "Cr", "Cr", "Cr", "Cr"], "cartesian_positions_angstrom": [[-1.248, 4.409, -13.562], [1.252, 3.137, -13.562], [-2.508, 1.897, -13.528], [-0.008, 0.615, -13.531], [-3.154, 3.766, -12.16], [-1.878, 6.299, -12.159], [0.63, 5.026, -12.097], [-0.628, 2.521, -12.1], [-1.324, 4.319, -10.714], [1.322, 3.24, -10.716], [-0.001, 0.74, -10.605], [-2.506, 1.775, -10.596], [-3.131, 3.745, -10.104], [-1.901, 6.318, -10.103], [-1.26, 1.25, -8.939], [-3.853, 3.754, -8.873], [-1.175, 6.309, -8.875], [-0.797, 3.779, -8.821], [0.795, 3.762, -8.82], [1.2, 5.038, -8.049], [-1.205, 2.503, -8.051], [-1.18, 5.044, -8.02], [1.195, 2.502, -8.017], [-3.773, 2.513, -8.017], [-2.51, 5.041, -7.163], [2.501, 5.017, -7.142], [-2.5, 2.543, -7.138], [-0.006, 2.468, -7.073], [0.01, 5.083, -7.065], [-2.508, 3.785, -6.258], [-2.525, 6.294, -6.253], [-0.011, 1.235, -6.217], [-0.0, 3.772, -6.22], [-2.504, 1.287, -6.217], [-3.77, 3.769, -5.35], [-1.262, 3.78, -5.341], [-1.26, 6.304, -5.346], [1.261, 3.768, -5.339], [-1.258, 1.259, -5.324], [-3.776, 5.03, -4.453], [-3.777, 2.521, -4.453], [1.259, 5.032, -4.446], [-1.26, 5.04, -4.455], [-1.257, 2.518, -4.446], [0.0, 5.036, -3.561], [-2.518, 2.518, -3.561], [-2.518, 5.036, -3.561], [0.0, 0.0, -3.561], [0.0, 2.518, -3.561], [0.0, 6.294, -2.67], [-2.518, 3.777, -2.67], [-2.518, 6.294, -2.67], [0.0, 1.259, -2.67], [0.0, 3.777, -2.67], [1.259, 3.777, -1.78], [-1.259, 1.259, -1.78], [-1.259, 3.777, -1.78], [-1.259, 6.294, -1.78], [-3.777, 3.777, -1.78], [1.259, 5.036, -0.89], [-1.259, 2.518, -0.89], [-1.259, 5.036, -0.89], [-3.777, 2.518, -0.89], [1.259, 2.518, -0.89], [-2.518, 5.036, 0.0], [0.0, 0.0, 0.0], [0.0, 2.518, 0.0], [0.0, 5.036, 0.0], [-2.518, 2.518, 0.0], [-2.518, 6.294, 0.89], [0.0, 1.259, 0.89], [0.0, 3.777, 0.89], [-2.518, 1.259, 0.89], [-2.518, 3.777, 0.89], [-1.259, 3.777, 1.78], [-1.259, 6.294, 1.78], [-3.777, 3.777, 1.78], [1.259, 3.777, 1.78], [-1.259, 1.259, 1.78], [-1.259, 5.036, 2.67], [-3.777, 2.518, 2.67], [1.259, 2.518, 2.67], [1.259, 5.036, 2.67], [-1.259, 2.518, 2.67], [0.0, 2.518, 3.561], [0.0, 5.036, 3.561], [-2.518, 2.518, 3.561], [-2.518, 5.036, 3.561], [0.0, 0.0, 3.561], [-2.528, 6.298, 4.44], [-2.517, 3.77, 4.454], [-0.001, 1.264, 4.455], [-0.013, 3.784, 4.462], [-0.005, 6.287, 4.458], [-1.276, 6.275, 5.325], [1.262, 3.802, 5.33], [-3.778, 3.779, 5.336], [-1.273, 3.772, 5.379], [-1.258, 1.26, 5.36], [1.259, 2.569, 6.187], [-3.79, 2.471, 6.188], [1.278, 5.057, 6.253], [-1.281, 5.023, 6.256], [-1.274, 2.51, 6.279], [-0.003, 5.028, 7.125], [-2.598, 2.501, 7.138], [0.064, 2.517, 7.125], [-4.986, 2.502, 7.171], [-2.579, 5.042, 7.163], [0.457, 1.263, 7.939], [-2.985, 3.767, 7.936], [-0.081, 6.267, 7.986], [0.082, 3.784, 7.979], [-2.529, 6.286, 8.055], [-1.874, 1.221, 9.218], [-0.636, 3.792, 9.217], [1.268, 4.285, 9.71], [-1.266, 5.771, 9.711], [-2.454, 3.236, 9.827], [-0.061, 1.789, 9.828], [-3.148, 5.015, 11.211], [-4.406, 2.512, 11.21], [-1.897, 1.239, 11.277], [-0.618, 3.774, 11.276], [-1.269, 5.644, 12.641], [1.264, 4.407, 12.641], [-2.528, 3.13, 12.67], [0.006, 1.884, 12.672], [-3.15, 5.026, 14.079], [-0.632, 3.766, 14.081], [-4.408, 2.507, 14.079], [-1.891, 1.249, 14.082], [-0.004, 1.878, 15.512], [-2.521, 3.137, 15.512], [1.256, 4.396, 15.5], [-1.263, 5.655, 15.5], [-1.892, 1.25, 16.934], [-4.41, 2.508, 16.933], [-0.633, 3.767, 16.933], [-3.151, 5.026, 16.932]]}, "structure_relaxed_in_r2scan": {"lattice_angstrom": [[2.518, 5.035, 0.0], [-5.035, 2.518, 0.0], [-0.001, 1.26, 31.959]], "species": ["Cr", "Cr", "Cr", "Cr", "Cr", "Cr", "Cr", "Cr", "Cr", "Cr", "Cr", "Cr", "C", "C", "C", "C", "C", "C", "C", "C", "C", "C", "C", "C", "C", "C", "C", "C", "C", "C", "C", "C", "C", "C", "C", "C", "C", "C", "C", "C", "C", "C", "C", "C", "C", "C", "C", "C", "C", "C", "C", "C", "C", "C", "C", "C", "C", "C", "C", "C", "C", "C", "C", "C", "C", "C", "C", "C", "C", "C", "C", "C", "C", "C", "C", "C", "C", "C", "C", "C", "C", "C", "C", "C", "C", "C", "C", "C", "C", "C", "C", "C", "C", "C", "C", "C", "C", "C", "C", "C", "C", "C", "C", "C", "C", "C", "C", "C", "C", "C", "C", "C", "C", "C", "C", "C", "Cr", "Cr", "Cr", "Cr", "Cr", "Cr", "Cr", "Cr", "Cr", "Cr", "Cr", "Cr", "Cr", "Cr", "Cr", "Cr", "Cr", "Cr", "Cr", "Cr", "Cr", "Cr", "Cr", "Cr"], "cartesian_positions_angstrom": [[-1.25, 4.417, -13.589], [1.257, 3.134, -13.588], [-2.509, 1.896, -13.551], [-0.002, 0.62, -13.551], [-3.159, 3.778, -12.155], [-1.87, 6.291, -12.155], [0.638, 5.031, -12.148], [-0.632, 2.52, -12.148], [-1.326, 4.252, -10.729], [1.332, 3.3, -10.728], [-0.006, 0.789, -10.61], [-2.505, 1.728, -10.61], [-3.141, 3.733, -10.124], [-1.888, 6.337, -10.124], [-1.254, 1.261, -8.926], [-3.842, 3.758, -8.868], [-1.186, 6.311, -8.868], [-0.792, 3.79, -8.828], [0.799, 3.764, -8.828], [1.208, 5.043, -8.053], [-1.204, 2.514, -8.05], [-1.184, 5.053, -8.019], [1.195, 2.501, -8.023], [-3.774, 2.516, -8.02], [-2.513, 5.042, -7.172], [2.501, 5.016, -7.143], [-2.498, 2.552, -7.141], [-0.003, 2.475, -7.078], [0.013, 5.083, -7.073], [-2.509, 3.793, -6.252], [-2.518, 6.293, -6.254], [-0.01, 1.238, -6.221], [-0.001, 3.778, -6.218], [-2.499, 1.291, -6.223], [-3.773, 3.777, -5.348], [-1.258, 3.794, -5.338], [-1.253, 6.312, -5.35], [1.262, 3.776, -5.345], [-1.255, 1.265, -5.324], [-3.776, 5.039, -4.455], [-3.777, 2.526, -4.454], [1.259, 5.037, -4.448], [-1.26, 5.052, -4.454], [-1.259, 2.529, -4.448], [0.0, 5.036, -3.561], [-2.518, 2.518, -3.561], [-2.518, 5.036, -3.561], [0.0, 0.0, -3.561], [0.0, 2.518, -3.561], [0.0, 6.294, -2.67], [-2.518, 3.777, -2.67], [-2.518, 6.294, -2.67], [0.0, 1.259, -2.67], [0.0, 3.777, -2.67], [1.259, 3.777, -1.78], [-1.259, 1.259, -1.78], [-1.259, 3.777, -1.78], [-1.259, 6.294, -1.78], [-3.777, 3.777, -1.78], [1.259, 5.036, -0.89], [-1.259, 2.518, -0.89], [-1.259, 5.036, -0.89], [-3.777, 2.518, -0.89], [1.259, 2.518, -0.89], [-2.518, 5.036, 0.0], [0.0, 0.0, 0.0], [0.0, 2.518, 0.0], [0.0, 5.036, 0.0], [-2.518, 2.518, 0.0], [-2.518, 6.294, 0.89], [0.0, 1.259, 0.89], [0.0, 3.777, 0.89], [-2.518, 1.259, 0.89], [-2.518, 3.777, 0.89], [-1.259, 3.777, 1.78], [-1.259, 6.294, 1.78], [-3.777, 3.777, 1.78], [1.259, 3.777, 1.78], [-1.259, 1.259, 1.78], [-1.259, 5.036, 2.67], [-3.777, 2.518, 2.67], [1.259, 2.518, 2.67], [1.259, 5.036, 2.67], [-1.259, 2.518, 2.67], [0.0, 2.518, 3.561], [0.0, 5.036, 3.561], [-2.518, 2.518, 3.561], [-2.518, 5.036, 3.561], [0.0, 0.0, 3.561], [-2.517, 6.295, 4.442], [-2.515, 3.771, 4.453], [0.008, 1.264, 4.454], [-0.004, 3.784, 4.456], [0.0, 6.287, 4.454], [-1.267, 6.272, 5.332], [1.267, 3.796, 5.328], [-3.771, 3.778, 5.332], [-1.264, 3.767, 5.367], [-1.252, 1.263, 5.357], [1.258, 2.562, 6.186], [-3.782, 2.474, 6.185], [1.28, 5.057, 6.247], [-1.281, 5.012, 6.252], [-1.255, 2.512, 6.278], [0.001, 5.036, 7.124], [-2.584, 2.496, 7.13], [0.067, 2.539, 7.138], [-4.981, 2.514, 7.163], [-2.578, 5.038, 7.16], [0.465, 1.274, 7.94], [-2.979, 3.758, 7.939], [-0.065, 6.273, 7.98], [0.072, 3.801, 7.981], [-2.517, 6.292, 8.036], [-1.882, 1.215, 9.236], [-0.63, 3.82, 9.236], [1.271, 4.246, 9.722], [-1.266, 5.825, 9.722], [-2.445, 3.3, 9.841], [-0.067, 1.736, 9.841], [-3.138, 5.032, 11.26], [-4.409, 2.521, 11.26], [-1.901, 1.262, 11.267], [-0.612, 3.774, 11.267], [-1.262, 5.657, 12.664], [1.267, 4.415, 12.663], [-2.52, 3.136, 12.701], [0.008, 1.9, 12.701], [-3.146, 5.038, 14.112], [-0.628, 3.778, 14.106], [-4.402, 2.516, 14.112], [-1.885, 1.258, 14.106], [0.002, 1.888, 15.546], [-2.514, 3.148, 15.546], [1.262, 4.406, 15.525], [-1.257, 5.665, 15.525], [-1.887, 1.261, 16.959], [-4.404, 2.519, 16.966], [-0.626, 3.775, 16.959], [-3.144, 5.034, 16.966]]}}, {"contact_face": "(211)", "contact_strains_percent": [2.8, -5.6], "area_angstrom2": 38.0, "formula": "C132Cr44", "electron_barrier_eV": 3.5, "hole_barrier_eV": 1.8, "interface_energy_J_per_m2": 4.21, "k_mesh": [6, 4, 1], "largest_force_eV_per_angstrom": 0.219, "relaxation_settled": true, "thickest_mixed_layer_angstrom": 0.0, "contact_atoms": 44, "contact_atoms_over_3.6_angstrom_from_the_semiconductors": 28, "structure_from_the_learned_potential": {"lattice_angstrom": [[5.035, 0.0, 0.0], [0.0, 7.553, 0.0], [0.1, 0.0, 32.417]], "species": ["Cr", "Cr", "Cr", "Cr", "Cr", "Cr", "Cr", "Cr", "Cr", "Cr", "Cr", "Cr", "C", "C", "C", "C", "C", "C", "C", "C", "C", "C", "C", "C", "C", "C", "C", "C", "C", "C", "C", "C", "C", "C", "C", "C", "C", "C", "C", "C", "C", "C", "C", "C", "C", "C", "C", "C", "C", "C", "C", "C", "C", "C", "C", "C", "C", "C", "C", "C", "C", "C", "C", "C", "C", "C", "C", "C", "C", "C", "C", "C", "C", "C", "C", "C", "C", "C", "C", "C", "C", "C", "C", "C", "C", "C", "C", "C", "C", "C", "C", "C", "C", "C", "C", "C", "C", "C", "C", "C", "C", "C", "C", "C", "C", "C", "C", "C", "C", "C", "C", "C", "C", "C", "C", "C", "C", "C", "C", "C", "C", "C", "C", "C", "C", "C", "C", "C", "C", "C", "C", "C", "C", "C", "C", "C", "C", "C", "C", "C", "C", "C", "C", "C", "Cr", "Cr", "Cr", "Cr", "Cr", "Cr", "Cr", "Cr", "Cr", "Cr", "Cr", "Cr", "Cr", "Cr", "Cr", "Cr", "Cr", "Cr", "Cr", "Cr", "Cr", "Cr", "Cr", "Cr", "Cr", "Cr", "Cr", "Cr", "Cr", "Cr", "Cr", "Cr"], "cartesian_positions_angstrom": [[3.172, 6.902, -13.119], [0.654, 6.902, -13.119], [0.652, 3.157, -13.121], [3.17, 3.157, -13.121], [4.862, 1.252, -12.07], [2.344, 1.252, -12.069], [2.361, 5.027, -11.839], [4.879, 5.027, -11.838], [3.898, 7.066, -10.936], [1.38, 7.067, -10.936], [1.382, 2.996, -10.933], [3.9, 2.996, -10.933], [5.015, 1.261, -9.916], [2.498, 1.261, -9.915], [0.016, 5.826, -9.681], [2.533, 4.236, -9.687], [2.526, 5.829, -9.685], [0.016, 4.231, -9.685], [3.769, 1.257, -9.011], [1.25, 1.263, -9.01], [1.265, 6.211, -8.855], [1.269, 3.861, -8.859], [3.783, 3.86, -8.86], [3.78, 6.206, -8.861], [3.775, 2.531, -8.051], [3.78, 7.537, -8.052], [1.261, 2.533, -8.05], [1.26, 7.543, -8.049], [1.27, 5.034, -7.882], [3.793, 5.033, -7.88], [5.038, 2.512, -7.153], [2.52, 2.52, -7.149], [2.523, -0.008, -7.153], [5.036, -0.0, -7.151], [2.526, 5.032, -7.04], [0.011, 5.034, -7.032], [2.522, 1.255, -6.255], [5.036, 1.256, -6.248], [5.038, 3.755, -6.204], [2.525, 6.304, -6.206], [2.517, 3.763, -6.199], [5.041, 6.309, -6.204], [3.776, 1.257, -5.347], [1.264, 1.26, -5.353], [1.258, 3.76, -5.317], [3.782, 6.305, -5.324], [3.778, 3.753, -5.321], [1.267, 6.308, -5.329], [3.775, 0.001, -4.45], [1.26, 0.004, -4.452], [1.258, 2.508, -4.445], [3.777, 2.508, -4.442], [3.777, 5.03, -4.448], [1.259, 5.038, -4.447], [2.518, 0.0, -3.561], [2.518, 2.518, -3.561], [2.518, 5.036, -3.561], [0.0, 0.0, -3.561], [0.0, 2.518, -3.561], [0.0, 5.036, -3.561], [2.518, 1.259, -2.67], [2.518, 3.777, -2.67], [2.518, 6.294, -2.67], [0.0, 1.259, -2.67], [0.0, 3.777, -2.67], [5.036, 6.294, -2.67], [3.777, 6.294, -1.78], [3.777, 1.259, -1.78], [3.777, 3.777, -1.78], [1.259, 6.294, -1.78], [1.259, 1.259, -1.78], [1.259, 3.777, -1.78], [3.777, 7.553, -0.89], [3.777, 2.518, -0.89], [3.777, 5.036, -0.89], [1.259, 7.553, -0.89], [1.259, 2.518, -0.89], [1.259, 5.036, -0.89], [0.0, 5.036, 0.0], [0.0, 0.0, 0.0], [0.0, 2.518, 0.0], [2.518, 5.036, 0.0], [2.518, 0.0, 0.0], [2.518, 2.518, 0.0], [0.0, 6.294, 0.89], [0.0, 1.259, 0.89], [0.0, 3.777, 0.89], [2.518, 6.294, 0.89], [2.518, 1.259, 0.89], [2.518, 3.777, 0.89], [1.259, 3.777, 1.78], [1.259, 6.294, 1.78], [1.259, 1.259, 1.78], [3.777, 3.777, 1.78], [3.777, 6.294, 1.78], [3.777, 1.259, 1.78], [1.259, 5.036, 2.67], [1.259, 7.553, 2.67], [1.259, 2.518, 2.67], [3.777, 5.036, 2.67], [3.777, 7.553, 2.67], [3.777, 2.518, 2.67], [2.518, 2.518, 3.561], [2.518, 5.036, 3.561], [2.518, 0.0, 3.561], [5.036, 2.518, 3.561], [5.036, 5.036, 3.561], [5.036, 0.0, 3.561], [5.03, 6.31, 4.439], [5.027, 3.765, 4.446], [2.513, 6.307, 4.44], [2.514, 3.761, 4.436], [5.041, 1.256, 4.466], [2.516, 1.259, 4.468], [1.254, 3.766, 5.318], [1.257, 6.303, 5.318], [3.77, 6.311, 5.319], [3.766, 3.768, 5.326], [1.262, 1.256, 5.372], [3.778, 1.26, 5.367], [1.25, 5.038, 6.16], [3.766, 5.042, 6.158], [1.262, 2.523, 6.261], [1.257, 7.545, 6.264], [3.777, 2.518, 6.261], [3.768, 7.551, 6.263], [5.023, 5.041, 6.997], [2.507, 5.036, 7.0], [2.52, 2.53, 7.164], [0.002, 2.539, 7.16], [2.515, 7.543, 7.168], [5.032, 7.545, 7.158], [5.019, 3.867, 7.969], [2.506, 3.86, 7.971], [2.508, 6.212, 7.971], [5.02, 6.214, 7.972], [2.532, 1.264, 8.126], [0.008, 1.261, 8.121], [3.758, 4.241, 8.795], [1.237, 4.239, 8.793], [3.757, 5.834, 8.797], [1.24, 5.835, 8.792], [3.799, 1.265, 9.028], [1.28, 1.265, 9.024], [2.389, 2.997, 10.046], [4.906, 2.997, 10.046], [4.905, 7.069, 10.052], [2.387, 7.069, 10.052], [3.927, 5.032, 10.957], [1.41, 5.032, 10.956], [3.945, 1.255, 11.187], [1.427, 1.255, 11.187], [3.119, 3.16, 12.234], [0.602, 3.16, 12.234], [0.601, 6.903, 12.236], [3.119, 6.903, 12.236], [4.833, 1.255, 13.457], [4.841, 5.031, 13.385], [2.316, 1.254, 13.457], [2.323, 5.031, 13.385], [4.016, 6.906, 14.605], [4.016, 3.155, 14.606], [1.498, 6.906, 14.606], [1.498, 3.155, 14.606], [3.195, 5.03, 15.768], [3.194, 1.254, 15.768], [0.677, 5.03, 15.768], [0.677, 1.254, 15.768], [2.374, 3.154, 16.927], [2.374, 6.906, 16.928], [4.892, 3.154, 16.927], [4.892, 6.906, 16.928], [1.555, 1.254, 18.078], [1.547, 5.03, 18.151], [4.073, 1.255, 18.078], [4.065, 5.03, 18.151]]}, "structure_relaxed_in_r2scan": {"lattice_angstrom": [[5.035, 0.0, 0.0], [0.0, 7.553, 0.0], [-0.025, -0.001, 32.593]], "species": ["Cr", "Cr", "Cr", "Cr", "Cr", "Cr", "Cr", "Cr", "Cr", "Cr", "Cr", "Cr", "C", "C", "C", "C", "C", "C", "C", "C", "C", "C", "C", "C", "C", "C", "C", "C", "C", "C", "C", "C", "C", "C", "C", "C", "C", "C", "C", "C", "C", "C", "C", "C", "C", "C", "C", "C", "C", "C", "C", "C", "C", "C", "C", "C", "C", "C", "C", "C", "C", "C", "C", "C", "C", "C", "C", "C", "C", "C", "C", "C", "C", "C", "C", "C", "C", "C", "C", "C", "C", "C", "C", "C", "C", "C", "C", "C", "C", "C", "C", "C", "C", "C", "C", "C", "C", "C", "C", "C", "C", "C", "C", "C", "C", "C", "C", "C", "C", "C", "C", "C", "C", "C", "C", "C", "C", "C", "C", "C", "C", "C", "C", "C", "C", "C", "C", "C", "C", "C", "C", "C", "C", "C", "C", "C", "C", "C", "C", "C", "C", "C", "C", "C", "Cr", "Cr", "Cr", "Cr", "Cr", "Cr", "Cr", "Cr", "Cr", "Cr", "Cr", "Cr", "Cr", "Cr", "Cr", "Cr", "Cr", "Cr", "Cr", "Cr", "Cr", "Cr", "Cr", "Cr", "Cr", "Cr", "Cr", "Cr", "Cr", "Cr", "Cr", "Cr"], "cartesian_positions_angstrom": [[3.235, 6.904, -13.225], [0.717, 6.904, -13.225], [0.717, 3.168, -13.225], [3.235, 3.168, -13.225], [4.852, 1.259, -12.086], [2.334, 1.26, -12.086], [2.366, 5.036, -11.907], [4.884, 5.036, -11.907], [4.024, 7.052, -10.997], [1.507, 7.051, -10.998], [1.505, 3.02, -10.997], [4.023, 3.02, -10.997], [4.971, 1.259, -9.937], [2.453, 1.259, -9.937], [0.042, 5.84, -9.711], [2.56, 4.231, -9.711], [2.56, 5.84, -9.712], [0.042, 4.231, -9.711], [3.735, 1.259, -9.03], [1.216, 1.259, -9.03], [1.286, 6.198, -8.868], [1.286, 3.872, -8.868], [3.804, 3.872, -8.867], [3.804, 6.199, -8.867], [3.767, 2.533, -8.073], [3.763, 7.538, -8.072], [1.248, 2.533, -8.073], [1.246, 7.537, -8.074], [1.279, 5.036, -7.891], [3.797, 5.036, -7.89], [5.029, 2.521, -7.162], [2.511, 2.524, -7.163], [2.508, -0.002, -7.162], [5.027, -0.002, -7.165], [2.531, 5.034, -7.046], [0.014, 5.036, -7.044], [2.513, 1.262, -6.268], [5.032, 1.259, -6.267], [5.034, 3.762, -6.212], [2.518, 6.31, -6.215], [2.516, 3.762, -6.21], [5.036, 6.311, -6.213], [3.773, 1.259, -5.364], [1.256, 1.258, -5.362], [1.256, 3.763, -5.329], [3.776, 6.311, -5.332], [3.775, 3.762, -5.329], [1.26, 6.311, -5.33], [3.777, 0.007, -4.451], [1.258, 0.006, -4.45], [1.259, 2.512, -4.451], [3.777, 2.511, -4.452], [3.776, 5.038, -4.449], [1.258, 5.037, -4.448], [2.518, 0.0, -3.561], [2.518, 2.518, -3.561], [2.518, 5.036, -3.561], [0.0, 0.0, -3.561], [0.0, 2.518, -3.561], [0.0, 5.036, -3.561], [2.518, 1.259, -2.67], [2.518, 3.777, -2.67], [2.518, 6.294, -2.67], [0.0, 1.259, -2.67], [0.0, 3.777, -2.67], [5.036, 6.294, -2.67], [3.777, 6.294, -1.78], [3.777, 1.259, -1.78], [3.777, 3.777, -1.78], [1.259, 6.294, -1.78], [1.259, 1.259, -1.78], [1.259, 3.777, -1.78], [3.777, 7.553, -0.89], [3.777, 2.518, -0.89], [3.777, 5.036, -0.89], [1.259, 7.553, -0.89], [1.259, 2.518, -0.89], [1.259, 5.036, -0.89], [0.0, 5.036, 0.0], [0.0, 0.0, 0.0], [0.0, 2.518, 0.0], [2.518, 5.036, 0.0], [2.518, 0.0, 0.0], [2.518, 2.518, 0.0], [0.0, 6.294, 0.89], [0.0, 1.259, 0.89], [0.0, 3.777, 0.89], [2.518, 6.294, 0.89], [2.518, 1.259, 0.89], [2.518, 3.777, 0.89], [1.259, 3.777, 1.78], [1.259, 6.294, 1.78], [1.259, 1.259, 1.78], [3.777, 3.777, 1.78], [3.777, 6.294, 1.78], [3.777, 1.259, 1.78], [1.259, 5.036, 2.67], [1.259, 7.553, 2.67], [1.259, 2.518, 2.67], [3.777, 5.036, 2.67], [3.777, 7.553, 2.67], [3.777, 2.518, 2.67], [2.518, 2.518, 3.561], [2.518, 5.036, 3.561], [2.518, 0.0, 3.561], [5.036, 2.518, 3.561], [5.036, 5.036, 3.561], [5.036, 0.0, 3.561], [5.038, 6.308, 4.442], [5.037, 3.763, 4.441], [2.522, 6.309, 4.441], [2.519, 3.763, 4.442], [5.041, 1.259, 4.471], [2.522, 1.259, 4.472], [1.26, 3.761, 5.324], [1.262, 6.31, 5.323], [3.779, 6.31, 5.325], [3.779, 3.761, 5.323], [1.264, 1.257, 5.377], [3.783, 1.261, 5.377], [1.252, 5.035, 6.156], [3.77, 5.035, 6.156], [1.264, 2.52, 6.272], [1.268, 7.549, 6.274], [3.777, 2.522, 6.275], [3.788, 7.552, 6.274], [5.022, 5.034, 6.999], [2.505, 5.036, 7.0], [2.523, 2.534, 7.184], [0.007, 2.534, 7.179], [2.532, 7.54, 7.181], [5.05, 7.539, 7.184], [5.015, 3.871, 7.976], [2.496, 3.873, 7.976], [2.497, 6.2, 7.976], [5.015, 6.198, 7.975], [2.565, 1.26, 8.139], [0.048, 1.262, 8.138], [3.741, 4.231, 8.82], [1.223, 4.231, 8.821], [3.741, 5.84, 8.819], [1.224, 5.84, 8.819], [3.847, 1.259, 9.046], [1.328, 1.26, 9.046], [2.283, 3.019, 10.102], [4.801, 3.018, 10.101], [4.798, 7.05, 10.104], [2.28, 7.051, 10.104], [3.938, 5.035, 11.014], [1.42, 5.034, 11.014], [3.97, 1.258, 11.194], [1.452, 1.258, 11.194], [3.072, 3.167, 12.331], [0.554, 3.167, 12.331], [0.553, 6.903, 12.332], [3.071, 6.902, 12.332], [4.808, 1.258, 13.516], [4.801, 5.034, 13.442], [2.29, 1.258, 13.516], [2.283, 5.035, 13.442], [3.976, 6.916, 14.69], [3.976, 3.154, 14.69], [1.459, 6.916, 14.69], [1.459, 3.154, 14.691], [3.142, 5.035, 15.851], [3.142, 1.258, 15.851], [0.624, 5.035, 15.851], [0.624, 1.258, 15.851], [2.307, 3.154, 17.011], [2.307, 6.916, 17.011], [4.825, 3.154, 17.011], [4.825, 6.916, 17.011], [1.474, 1.258, 18.185], [1.481, 5.034, 18.26], [3.992, 1.258, 18.185], [3.999, 5.035, 18.26]]}}], "run_times": ["structure search with the learned potential PET-MAD, 3 runs (140 to 221 atoms): 663 to 1,447 s each on 16 vCPUs (AMD EPYC, Intel Xeon).", "r²SCAN relaxation in our DFT code, 2 runs (140 to 176 atoms): 142 to 795 s each on 16 vCPUs (AMD EPYC, Intel Xeon).", "r²SCAN single point in our DFT code (140 atoms): 951 s on 16 vCPUs (AMD EPYC).", "r²SCAN single point in our DFT code (176 atoms): 170 s on 16 vCPUs (Intel Xeon)."]}